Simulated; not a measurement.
{"guest": "Ti", "face": "IrSi(011)", "about": "Ti in place of Si, from the face inwards. That bears on whether it gathers at the face of a growing film of IrSi, or is buried in it. The face was cut from the crystal with a = 5.56, b = 3.29, c = 6.27 Å, with Si outermost.", "method": "Plane-wave PAW DFT in VASP 6.6.1, with its usual datasets at 450 eV. rev-vdW-DF2 made the structures, from the proposals of the learned potential PET-MAD. RPBE, BEEF-vdW and r²SCAN+rVV10 are single points on those, with all lengths scaled to each one's own lattice. The face is an ideal one, in a small cell with no other defect, and energies are electronic unless they say otherwise. The slab is Ir32Si32, 10.3 Å thick with its lowest 20 atoms held, in a cell of 0.79 nm² by 24.1 Å. Its k-mesh is 3×3 for structures and 4×4 shifted for energies, which are extrapolated from a Gaussian smearing of 0.2 eV, and have a dipole correction. The slab's runs have no spin, and each state was tested for a magnet from one start in rev-vdW-DF2. Against rev-vdW-DF2's, lengths are +0.6% in RPBE, +0.3% in BEEF-vdW, -0.5% in r²SCAN+rVV10. The guest is counted from solid Ti, and the atom that it replaces from solid Si, which needn't be in equilibrium with this compound.", "search": "One Si atom was replaced in each of 4 of its planes. At each site, PET-MAD relaxed 32 starts up to 1.5 Å off the site, and DFT the lowest one or two that stayed within 2.4 Å of it and left the other atoms on theirs. Any structure in which whole planes of the film had slid was set aside, even if lower, since these values are for the unfaulted film. The guest may be lower between the atoms, on top of the face, or where a neighbour has filled the site, none of which is sought here, and nor is any barrier.", "known_errors": ["Our check against measurements, mostly quoted ones, had only lone atoms in pure metals, with no halogen and only two on a lattice site. It added the interstitials' zero-point energies. For the deepest H's energy against the enthalpy of solution in the bulk, in 14 cases (H), rev-vdW-DF2 was off by a mean 0.11 eV (24% of their mean size), and by 21% in the changes between them, which met our mark. The first figure is 42% in RPBE, 52% in BEEF-vdW and 23% in r²SCAN+rVV10. For the face's state against the deepest, beside the enthalpy of segregation, in 15 cases (C, S, Si and H), rev-vdW-DF2 was off by a mean 0.29 eV (23% of their mean size), and by 56% in the changes between them, which missed our mark. The first figure is 25% in RPBE, 25% in BEEF-vdW and 30% in r²SCAN+rVV10. Those on a lattice site were off by 0.70 eV (50%) and 0.75 eV (79%), against measurements that we had marked beforehand as weak.", "In random samples, the differences between a case's states and tops moved by a mean 0.01 eV (1% of their mean size) and at most 0.10 eV, in 174 cases, with two more k-points each way in rev-vdW-DF2. Lone atoms' formation energies then moved by a mean 0.01 eV (1% of their mean size) and at most 0.14 eV, in 171 cases. The Bader charges' grid wasn't tested.", "Our DFT code, a second code with its own datasets, differed on the energies between states and tops by a mean 0.02 eV (1% of their mean size) and at most 0.14 eV, in 122 cases, and in r²SCAN+rVV10 by a mean 0.02 eV (1% of their mean size) and at most 0.15 eV, in 122 cases. It didn't repeat the formation energies.", "On lattice sites, a larger slab moved those differences in rev-vdW-DF2 by a mean 0.11 eV (13% of their mean size) and at most 0.53 eV, in 18 cases, and the formation energies by a mean 0.09 eV (5% of their mean size) and at most 0.59 eV, in 20 cases.", "Between the atoms, a larger slab moved those differences in rev-vdW-DF2 by a mean 0.08 eV (4% of their mean size) and at most 0.37 eV, in 9 cases, and the formation energies by a mean 0.05 eV (4% of their mean size) and at most 0.20 eV, in 9 cases.", "With three times the starts, on the same potential, 1 of 119 states and 1 of 15 tops were new or over 0.05 eV lower."], "sites": [{"site_under_the_outermost_atoms_Å": 0.0, "the_guest_lies": "in the site", "formation_energy_eV": {"rev-vdW-DF2": 0.23, "RPBE": 0.29, "BEEF-vdW": 0.25, "r²SCAN+rVV10": 0.18, "range": "0.11 eV, 46% of their mean size", "signs": "agree"}, "energy_over_that_at_4.5_Å_eV": {"rev-vdW-DF2": 0.02, "RPBE": 0.01, "BEEF-vdW": -0.15, "r²SCAN+rVV10": -0.08, "range": "0.17 eV, of values near zero", "signs": "too near zero to tell"}, "in_rev-vdW-DF2": {"move_off_the_site_Å": 0.4, "height_over_the_clean_face's_outermost_atoms_Å": 0.38, "nearest_neighbours_Å": {"Ir": [2.49, 2.53, 2.57, 2.58], "Si": [2.76]}, "bader_charge_e": 1.29, "largest_move_of_a_film_atom_Å": 0.21, "it_and_its_neighbours_Å": "Ti 0.00 0.00 0.38; Ir -2.22 0.47 -0.66; Ir 1.02 -1.91 -0.93; Ir -0.09 2.26 -0.85; Ir 2.27 0.57 -0.71; Si -1.27 -1.55 -1.52"}}, {"site_under_the_outermost_atoms_Å": 1.5, "the_guest_lies": "in the site", "formation_energy_eV": {"rev-vdW-DF2": 0.3, "RPBE": 0.38, "BEEF-vdW": 0.44, "r²SCAN+rVV10": 0.38, "range": "0.14 eV, 37% of their mean size", "signs": "agree"}, "energy_over_that_at_4.5_Å_eV": {"rev-vdW-DF2": 0.09, "RPBE": 0.1, "BEEF-vdW": 0.03, "r²SCAN+rVV10": 0.12, "range": "0.09 eV, of values near zero", "signs": "too near zero to tell"}, "in_rev-vdW-DF2": {"move_off_the_site_Å": 0.44, "height_over_the_clean_face's_outermost_atoms_Å": -1.67, "nearest_neighbours_Å": {"Ir": [2.49, 2.49, 2.55, 2.56, 2.6, 2.64], "Si": [2.7, 2.97]}, "bader_charge_e": 1.41, "largest_move_of_a_film_atom_Å": 0.44, "it_and_its_neighbours_Å": "Ti 0.00 0.00 -1.67; Ir 0.86 -2.03 -0.51; Ir -0.67 -0.82 -3.93; Ir -2.23 0.58 -0.58; Ir 2.14 0.51 -0.36; Ir -0.13 2.44 -0.78; Ir 0.67 1.71 -3.57; Si -1.35 -1.51 0.12; Si -2.78 -0.40 -2.65"}}, {"site_under_the_outermost_atoms_Å": 2.7, "the_guest_lies": "in the site", "formation_energy_eV": {"rev-vdW-DF2": -0.17, "RPBE": -0.14, "BEEF-vdW": -0.09, "r²SCAN+rVV10": -0.2, "range": "0.11 eV, 73% of their mean size", "signs": "agree"}, "energy_over_that_at_4.5_Å_eV": {"rev-vdW-DF2": -0.38, "RPBE": -0.42, "BEEF-vdW": -0.5, "r²SCAN+rVV10": -0.47, "range": "0.12 eV, 27% of their mean size", "signs": "agree"}, "in_rev-vdW-DF2": {"move_off_the_site_Å": 0.27, "height_over_the_clean_face's_outermost_atoms_Å": -2.41, "nearest_neighbours_Å": {"Ir": [2.4, 2.52, 2.59, 2.6, 2.63, 2.69], "Si": [2.87]}, "bader_charge_e": 1.45, "largest_move_of_a_film_atom_Å": 0.39, "it_and_its_neighbours_Å": "Ti 0.00 0.00 -2.41; Ir 0.59 0.89 -0.26; Ir -0.92 2.04 -3.59; Ir -0.72 -1.66 -0.56; Ir 2.24 -0.52 -3.61; Ir 0.19 -2.43 -3.41; Ir -2.22 -0.50 -3.84; Si 1.31 1.51 -4.48"}}, {"site_under_the_outermost_atoms_Å": 4.5, "the_guest_lies": "in the site", "formation_energy_eV": {"rev-vdW-DF2": 0.21, "RPBE": 0.28, "BEEF-vdW": 0.41, "r²SCAN+rVV10": 0.26, "range": "0.20 eV, 69% of their mean size", "signs": "agree"}, "in_rev-vdW-DF2": {"move_off_the_site_Å": 0.57, "height_over_the_clean_face's_outermost_atoms_Å": -4.53, "nearest_neighbours_Å": {"Ir": [2.43, 2.49, 2.54, 2.63, 2.66, 2.66], "Si": [2.84, 2.96]}, "bader_charge_e": 1.42, "largest_move_of_a_film_atom_Å": 0.58, "it_and_its_neighbours_Å": "Ti 0.00 0.00 -4.53; Ir -0.64 -0.78 -6.74; Ir 0.94 -2.02 -3.42; Ir -2.21 0.53 -3.39; Ir -0.17 2.44 -3.57; Ir 2.24 0.51 -3.20; Ir 0.68 1.75 -6.43; Si -1.31 -1.51 -2.51; Si -2.76 -0.34 -5.52"}}], "doubts": ["Some of these results are doubtful; see the notes after them."], "notes_on_the_results": {"doubts": ["The state at 1.5 Å has a whole plane of the film shifted sideways by 0.3 Å, so its energy may depend on the slab's size.", "The state at 4.5 Å has a whole plane of the film shifted sideways by 0.5 Å, so its energy may depend on the slab's size."]}, "run_times": ["a search with the learned potential PET-MAD, 5 runs (64 atoms): 47 to 85 s each on 16 vCPUs (AMD EPYC).", "rev-vdW-DF2 single point on a slab in our DFT code, 5 runs (64 atoms): 33 to 134 s each on 16 vCPUs (AMD EPYC, Intel Xeon).", "r²SCAN+rVV10 single point on a slab in our DFT code, 5 runs (64 atoms): 101 to 182 s each on 16 vCPUs (AMD EPYC)."]}